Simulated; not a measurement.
{"formula": "Ag3MnCl7", "space_group": "Cm", "property": "magnetic ground state among collinear orders", "method": {"name": "r²SCAN+U+rVV10 (U = 1.7 eV on Mn)", "program": "dft", "known_error": "On oxides and halides with a U in our tests, it told rightly whether a magnet has a net moment or is an antiferromagnet in 158 of 184, missed measured ordered moments by 0.3 μB on average, and gave an order to 10 of 11 that really have none. Its competing phases and elements may have used any of our builds. Put on one zero, their energies agreed within 0.13 meV per atom in nine of ten, but about one magnetic run in fifty ended in another state."}, "notes": ["The moments are spins alone, and a site's is that within a sphere whose radius is about 0.4 of its atom's shortest bond.", "A label such as Ag1 counts that element's sites, in the structure's order.", "The polarisation is averaged over about 0.1 eV.", "Moments that are too large can reverse the polarisation's sign, as they do in iron."], "caution": "Some of these results are doubtful; see the notes after them.", "structure": {"cell": {"a": 11.899, "b": 7.206, "c": 7.649, "beta": 125.64}, "sites": [["Ag", "2a", 0, 0, 0], ["Ag", "4b", 0.0001, 0.2975, 0.4456], ["Mn", "2a", 0.5965, 0, -0.0368], ["Cl", "2a", 0.0905, 0, 0.3858], ["Cl", "2a", 0.4764, 0, 0.1412], ["Cl", "2a", 0.706, 0, 0.7467], ["Cl", "4b", -0.0568, 0.2683, 0.7258], ["Cl", "4b", 0.2415, 0.263, 0.1798]], "relaxed_in": "r²SCAN+U+rVV10 (U = 1.7 eV on Mn)", "starting_structure": "a calculated one from the Alexandria database"}, "values": {"magnetic_order": "ferromagnetic", "kind_of_order_is_decided_in_this_method": false, "net_moment_μB_per_formula_unit": 3.01, "magnetisation_T": 0.13, "site_moments_μB": {"Ag1": -0.11, "Ag2": -0.18, "Mn": 3.85, "Cl1": -0.05, "Cl2": -0.08, "Cl3": -0.09, "Cl4": -0.1, "Cl5": -0.1}, "spin_polarisation_at_fermi_level_percent": 72, "list_of_orders": [{"order": "parallel spins", "energy_meV_per_magnetic_atom": 0}, {"order": "spins opposed in none of the Mn–Mn pairs at 6.96 Å and all at 7.34 Å", "energy_meV_per_magnetic_atom": 14.1}, {"order": "spins opposed in all of the Mn–Mn pairs at 6.96 Å and none at 7.34 Å", "energy_meV_per_magnetic_atom": 40}, {"order": "spins opposed in all of the Mn–Mn pairs at 6.96 Å and all at 7.34 Å", "energy_meV_per_magnetic_atom": 59}]}, "ground_state": {"method": "r²SCAN+U+rVV10", "program": "dft", "energy_above_hull_meV_per_atom": 91}, "notes_on_the_results": {"notes": ["By their coarse meshes of k-points, the list's energies can be several meV off.", "The crystal's relaxation moved far from the starting structure.", "This is the lowest state found from 15 collinear starts. The list's distances and energies, per Mn, are from rougher runs with fewer k-points, on the structure relaxed from parallel spins. With the full k-points, and relaxed only where that promised a gain, the best other state lies 14.4 meV per Mn higher.", "The electrons with a U may settle in several states, and this is the lowest that a search found in this cell.", "The minority spin has a gap of 3.03 eV, with the Fermi level within 0.05 eV of its lower edge.", "The crystal comes out as a metal with its U, which suits insulators: a U favours moments, and an order of charges or orbitals that would open a gap can be missed."]}}